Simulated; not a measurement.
{"formula": "Ca2MoO5", "space_group": "C2", "property": "quasiparticle band gap", "method": {"name": "G₀W₀ from r²SCAN, without phonons or spin–orbit coupling, but for the values that name the coupling", "program": "dft", "known_error": "In our tests on 47 oxides of early transition metals, G₀W₀ from r²SCAN was nearly always too wide: by 0.3 eV on average against ten band gaps, and by 1.2 against 37 edges of absorption. With Ti, V or Cr that is probably partly because our basis is incomplete."}, "notes": ["For the gap with spin–orbit coupling, each band edge is moved as the coupling moves it in r²SCAN.", "Excitons absorb light below this gap: by some tens of meV in a covalent semiconductor, by up to several tenths of an eV in an oxide, and by 1 to 4 eV where molecular ions or separate groups, such as NO₂⁻ or VO₄³⁻, hold them.", "The DFT code gives the quasiparticle levels, and our own scripts extrapolate them in plane waves and k-points and interpolate them onto a denser mesh of k-points.", "Coordinates of k are in the reciprocal axes of the conventional cell."], "caution": "Some of these results are doubtful; see the notes after them.", "structure": {"cell": {"a": 10.414, "b": 4.339, "c": 6.45, "beta": 124.41}, "sites": [["Ca", "4c", 0.1963, 0, 0.7431], ["Mo", "2a", 0, 0.0648, 0], ["O", "2a", 0, 0.4727, 0], ["O", "4c", 0.0454, 0.9758, 0.318], ["O", "4c", 0.2134, 0.9985, 0.1276]], "relaxed_in": "r²SCAN", "starting_structure": "a calculated one from the Alexandria database"}, "values": {"band_gap_eV": 5.24, "gap_type": "direct, or nearly so", "valence_top_at": "zone-boundary point k = (1, 0, −0.5)", "conduction_bottom_at": "zone-boundary point k = (1, 0, −0.5)", "least_direct_gap_eV": 5.24, "numerical_error_eV": 0.06, "quasiparticle_weight_at_valence_top": 0.74, "quasiparticle_weight_at_conduction_bottom": 0.78, "gap_between_the_same_states_in_r²SCAN_eV": 3.37, "gap_between_the_same_states_with_bare_exchange_eV": 13.9, "band_gap_with_spin_orbit_eV": 5.19, "gap_type_with_spin_orbit": "indirect, but nearly direct", "conduction_bottom_with_spin_orbit_at": "near k = (0.27, 0, 0.33)", "least_direct_gap_with_spin_orbit_eV": 5.23}, "ground_state": {"method": "r²SCAN", "program": "dft", "energy_above_hull_meV_per_atom": 71, "band_gap_eV": 3.32, "magnetic_order": "none"}, "notes_on_the_results": {"notes": ["Other k-points, in another valley or along a flat band, lie so near an edge in energy that whether the gap is direct is too close to tell. Taken at face value, the valence band is 0.02 eV lower at a point near k = (1, 0.2, −0.5) than at the zone-boundary point k = (1, 0, −0.5), and the conduction band is about as high at the zone-boundary point k = (0.5, 0.5, −0.5) as at the zone-boundary point k = (1, 0, −0.5).", "In r²SCAN the conduction-band bottom is at a point near k = (0.27, 0, 0.33), where G₀W₀'s band is too near its own bottom to tell which is lower.", "On 80 k-points, with the screening and the empty bands cut off at 100 eV, G₀W₀'s gap is an unconverged 5.12 eV. Extrapolating the mesh, from 32 and 80 points, changes that by 0.00 eV. Extrapolating the basis, by runs with harder PAW files and cutoffs of up to 260 eV on a coarser mesh, and by a remainder that is fitted to higher cutoffs in small cells, changes it by +0.12 eV. The numerical error is about ±0.06 eV, mostly from the basis."]}, "run_times": {"this_property": ["G₀W₀@r²SCAN quasiparticle energies with their ground state, 5 runs (8 atoms): from 9 s (2×2×2 k-mesh, 305 bands, 100 eV screening cutoff) to 71 s (2×2×2 k-mesh, 1,177 bands, 260 eV screening cutoff) on 4 vCPUs (AMD EPYC), summing to 2.5 min.", "G₀W₀@r²SCAN quasiparticle energies with their ground state (8 atoms, 80 k-points, 305 bands, 100 eV screening cutoff): 31 s on 16 vCPUs (AMD EPYC).", "r²SCAN single point with band energies (8 atoms, 72 k-points, bands at 29 k-points): 8 s on 4 vCPUs (Intel Xeon 6975P-C).", "r²SCAN+SOC single point with band energies (8 atoms, 72 k-points, with a search for the band edges over many further k-points): 27 s on 16 vCPUs (Intel Xeon).", "r²SCAN single point with band energies (8 atoms, 72 k-points, bands at 1 k-point): 13 s on 4 vCPUs (Intel Xeon).", "Together these used 27 vCPU-minutes."]}}